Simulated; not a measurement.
{"series": "Ions by the loss of NMe3 from MH(NMe3), in the gas", "what_changes": "the central atom, M", "about": "These values are gathered from the members' own records, and the series may have further members that aren't given here. A pair of members is compared in the methods that have both. The methods disagree on it if two put it in opposite orders, each by more than any stated margin, and it's otherwise too close to tell if one is within that margin. Signs are counted likewise. A percentage is null where the mean size is within the margin. Agreement between methods doesn't show that they're right.", "quantities": [{"quantity": "the threshold at 0 K of dissociative ionisation, in eV", "methods_and_checks": ["A threshold is the least energy that an electron has to bring for the parts at rest, with no barrier or resonance calculated, and a negative one means that the step gives out energy. Single points in PySCF, in a triple-zeta basis with diffuse functions (quadruple zeta for CCSD(T)), on ωB97X-D3(BJ) structures, with a shared spin–orbit shift and, unless the value is vertical, zero-point energy. A member may never have been made. Each ion has the lowest form that any start reached. Other isomers weren't searched for, and may lie lower. The check that follows covers only the members that are marked as within it. On 16 measured thresholds of dissociative ionisation (of halomethanes, three hydrides and three carbonyls), ωB97M-V is off by a mean of 0.25 eV (2.1%), which passes the limit of 3% that was set beforehand, as do its trends."], "members": [{"member": "e⁻ + BH(NMe3) → BH⁺ + NMe3 + 2 e⁻", "note": "The methods disagree on the spin of BH(NMe3): the triplet is lower in r²SCAN-D4, by up to 0.16 eV. The relaxed BH(NMe3) is taken as the singlet in every method.", "ωB97M-V": 10.8, "PBE0-D3(BJ)": 10.73, "r²SCAN-D4": 10.63, "B2GP-PLYP-D3(BJ)": 10.59, "CCSD(T)": 10.84}, {"member": "e⁻ + AlH(NMe3) → AlH⁺ + NMe3 + 2 e⁻", "ωB97M-V": 8.87, "PBE0-D3(BJ)": 8.88, "r²SCAN-D4": 8.8, "B2GP-PLYP-D3(BJ)": 8.83, "CCSD(T)": 9.04}, {"member": "e⁻ + GaH(NMe3) → GaH⁺ + NMe3 + 2 e⁻", "ωB97M-V": 9.02, "PBE0-D3(BJ)": 8.97, "r²SCAN-D4": 9.01, "B2GP-PLYP-D3(BJ)": 9.01, "CCSD(T)": 9.11}, {"member": "e⁻ + InH(NMe3) → InH⁺ + NMe3 + 2 e⁻", "ωB97M-V": 8.54, "PBE0-D3(BJ)": 8.45, "r²SCAN-D4": 8.45, "B2GP-PLYP-D3(BJ)": 8.55, "CCSD(T)": 8.59}], "agreement": {"margin": 0.05, "all methods": {"on_each_member's_sign": {"agree": 4, "disagree": 0}, "on_each_pair's_order": {"agree": 6, "disagree": 0}}, "PBE0-D3(BJ) against ωB97M-V": {"on_each_member's_sign": {"agree": 4, "disagree": 0}, "on_each_pair's_order": {"agree": 6, "disagree": 0}, "mean_difference": -0.05, "mean_absolute_difference_as_percent_of_the_mean_size": 0.6, "mean_absolute_difference_in_changes_between_members_as_percent_of_their_mean_size": 4.6}, "r²SCAN-D4 against ωB97M-V": {"on_each_member's_sign": {"agree": 4, "disagree": 0}, "on_each_pair's_order": {"agree": 6, "disagree": 0}, "mean_difference": -0.085, "mean_absolute_difference_as_percent_of_the_mean_size": 0.9, "mean_absolute_difference_in_changes_between_members_as_percent_of_their_mean_size": 7.2}, "B2GP-PLYP-D3(BJ) against ωB97M-V": {"on_each_member's_sign": {"agree": 4, "disagree": 0}, "on_each_pair's_order": {"agree": 6, "disagree": 0}, "mean_difference": -0.0625, "mean_absolute_difference_as_percent_of_the_mean_size": 0.7, "mean_absolute_difference_in_changes_between_members_as_percent_of_their_mean_size": 10.0}, "CCSD(T) against ωB97M-V": {"on_each_member's_sign": {"agree": 4, "disagree": 0}, "on_each_pair's_order": {"agree": 6, "disagree": 0}, "mean_difference": 0.0875, "mean_absolute_difference_as_percent_of_the_mean_size": 0.9, "mean_absolute_difference_in_changes_between_members_as_percent_of_their_mean_size": 6.2}}}, {"quantity": "the threshold at 0 K of dissociative attachment, with the electron on what remains, in eV", "methods_and_checks": ["A threshold is the least energy that an electron has to bring for the parts at rest, with no barrier or resonance calculated, and a negative one means that the step gives out energy. Single points in PySCF, in a triple-zeta basis with diffuse functions (quadruple zeta for CCSD(T)), on ωB97X-D3(BJ) structures, with a shared spin–orbit shift and, unless the value is vertical, zero-point energy. A member may never have been made. Each ion has the lowest form that any start reached. Other isomers weren't searched for, and may lie lower. Thresholds of attachment aren't checked against measurements."], "members": [{"member": "e⁻ + BH(NMe3) → BH⁻ + NMe3", "note": "The methods disagree on the spin of BH(NMe3): the triplet is lower in r²SCAN-D4, by up to 0.16 eV. The relaxed BH(NMe3) is taken as the singlet in every method.", "ωB97M-V": 0.92, "PBE0-D3(BJ)": 0.82, "r²SCAN-D4": 0.74, "B2GP-PLYP-D3(BJ)": 0.93, "CCSD(T)": 0.95}, {"member": "e⁻ + AlH(NMe3) → AlH⁻ + NMe3", "ωB97M-V": 0.62, "PBE0-D3(BJ)": 0.43, "r²SCAN-D4": 0.36, "B2GP-PLYP-D3(BJ)": 0.61, "CCSD(T)": 0.55}, {"member": "e⁻ + GaH(NMe3) → GaH⁻ + NMe3", "ωB97M-V": 0.52, "PBE0-D3(BJ)": 0.41, "r²SCAN-D4": 0.36, "B2GP-PLYP-D3(BJ)": 0.59, "CCSD(T)": 0.51}, {"member": "e⁻ + InH(NMe3) → InH⁻ + NMe3", "ωB97M-V": 0.26, "PBE0-D3(BJ)": 0.16, "r²SCAN-D4": 0.12, "B2GP-PLYP-D3(BJ)": 0.36, "CCSD(T)": 0.27}], "agreement": {"margin": 0.05, "all methods": {"on_each_member's_sign": {"agree": 4, "disagree": 0}, "on_each_pair's_order": {"agree": 5, "disagree": 0, "too_close_to_tell": 1}}, "PBE0-D3(BJ) against ωB97M-V": {"on_each_member's_sign": {"agree": 4, "disagree": 0}, "on_each_pair's_order": {"agree": 5, "disagree": 0, "too_close_to_tell": 1}, "mean_difference": -0.125, "mean_absolute_difference_as_percent_of_the_mean_size": 21.6, "mean_absolute_difference_in_changes_between_members_as_percent_of_their_mean_size": 13.5}, "r²SCAN-D4 against ωB97M-V": {"on_each_member's_sign": {"agree": 4, "disagree": 0}, "on_each_pair's_order": {"agree": 5, "disagree": 0, "too_close_to_tell": 1}, "mean_difference": -0.185, "mean_absolute_difference_as_percent_of_the_mean_size": 31.9, "mean_absolute_difference_in_changes_between_members_as_percent_of_their_mean_size": 18.3}, "B2GP-PLYP-D3(BJ) against ωB97M-V": {"on_each_member's_sign": {"agree": 4, "disagree": 0}, "on_each_pair's_order": {"agree": 5, "disagree": 0, "too_close_to_tell": 1}, "mean_difference": 0.0425, "mean_absolute_difference_as_percent_of_the_mean_size": 8.2, "mean_absolute_difference_in_changes_between_members_as_percent_of_their_mean_size": 18.7}, "CCSD(T) against ωB97M-V": {"on_each_member's_sign": {"agree": 4, "disagree": 0}, "on_each_pair's_order": {"agree": 5, "disagree": 0, "too_close_to_tell": 1}, "mean_difference": -0.01, "mean_absolute_difference_as_percent_of_the_mean_size": 5.2, "mean_absolute_difference_in_changes_between_members_as_percent_of_their_mean_size": 15.4}}}]}